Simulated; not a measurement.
{"formula": "Sr2TeF2", "space_group": "I4/mmm", "property": "large polarons", "method": {"name": "r²SCAN, by Fröhlich's model and Feynman's solution of it, from the band masses, the Born charges and the vibrations at Γ", "program": "dft", "known_error": "In our tests on six simple semiconductors and halides, the electrons' coupling lay within 20% of the value that follows from measurements in five (listed by Devreese, arXiv:cond-mat/0004497) and was half of it in CuCl (whose measured phonon we took from memory), and holes, edges of d or f bands and compounds of Pb, Bi or Po weren't tested."}, "notes": ["Spin–orbit coupling is left out. Where an edge is made of the levels of Te, other than s levels, it can change that carrier's mass severalfold, and the other values change with the mass.", "Masses are in electron masses, at the polar phonons' energy from each band edge, and α is the Fröhlich coupling. The model leaves out short-range forces, which can trap a carrier whatever its α.", "Here k is in the reciprocal vectors of the cell that is given.", "The remaining notes are on the crystal's structure and ground state.", "The gap in r²SCAN is typically 20 to 30% too narrow, by our tests."], "caution": "Some of these results are doubtful; see the notes after them.", "structure": {"cell": {"a": 4.161, "c": 13.18}, "sites": [["Sr", "4e", 0, 0, 0.3534], ["Te", "2a", 0, 0, 0], ["F", "4d", 0, 0.5, 0.25]], "relaxed_in": "r²SCAN", "starting_structure": "a calculated one, made by putting other elements into a structure from the Materials Project or the Crystallography Open Database and relaxing it with the learned potential PET-OMat"}, "values": {"electron_frohlich_coupling": null, "electron_polaron_binding_meV": null, "electron_polaron_mass_m_e": null, "hole_frohlich_coupling": null, "hole_polaron_binding_meV": null, "hole_polaron_mass_m_e": null, "mean_longitudinal_polar_phonon_meV": 28}, "ground_state": {"method": "r²SCAN", "program": "dft", "energy_above_hull_meV_per_atom": 16, "magnetic_order": "none"}, "notes_on_the_results": {"notes": ["ε∞ is 4.13 and ε₀ is 11.4, and 1/ε∞ − 1/ε₀, as a mean over directions, is 0.156. The longitudinal polar modes that screen most lie between 14 and 43 meV. One mean stands for them only roughly.", "Electrons, at the zone-boundary point k = (0, 0, 1): the conductivity mass is 0.50, and α uses ⟨√m⟩² = 0.51. Summed over the polar modes, α is 2.54, and with a mean phonon of 28 meV the length √(ħ/2mω) is 16.3 Å. The polaron is bound by 74.2 meV, and its mass is 0.84. None of these numbers for the electrons counts as a value, since in r²SCAN another valley at the zone-boundary point k = (0.5, 0.5, 0), or a flat stretch of the band, lies within 0.05 eV of their edge, and the model leaves that out.", "Holes, at the zone-boundary point k = (0.5, 0, 0.5): the conductivity mass is 1.3, and α uses ⟨√m⟩² = 1.6. Summed over the polar modes, α is 4.56, and with a mean phonon of 29 meV the length √(ħ/2mω) is 9.1 Å. The polaron is bound by 143 meV, and its mass is 1400. With the band's anisotropy, the coupling is taken to add to the polaron's mass as α = 16.13 would in a round band. By direction and band, the masses run from about 0.23 to 290 or more, so one mass stands for them only roughly. The polaron's mass is unsure, since at so strong a coupling it rises steeply with any error in α, and the carrier may trap itself. None of these numbers for the holes counts as a value, since in some directions their band turns back short of the energy at which its mass is fitted, which can make the conductivity mass several times too light."]}, "run_times": {"this_property": ["r²SCAN DFPT Γ-point phonons, permittivity and Born charges with their ground state (5 atoms, 72 k-points, 243-point k-mesh for the density and further k-points of its own for the field's response): 68 s on 4 vCPUs (Intel Xeon).", "r²SCAN single point with band energies, 5 runs (5 atoms, 72 k-points): from 3 s (bands at 4 k-points) to 9 s (bands at 49 k-points) on 4 vCPUs (Intel Xeon), summing to 27 s.", "Together these used 6.3 vCPU-minutes."]}}